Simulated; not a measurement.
{"title": "GeH₄(g) + Cl* → GeH₃* + HCl(g), at a surface Si atom that is rebonded to a step on Cl-covered Si(001)-2×1 with rebonded SB steps", "sort": "exchange with a surface group", "process": "epitaxy on Si from the vapour, or its doping, pretreatment or contamination", "equation": "GeH₄(g) + Cl* → GeH₃* + HCl(g)", "surface": "Cl-covered Si(001)-2×1 with rebonded SB steps: a strip of the top layer, three dimers long, that repeats every eight surface spacings. The steps cross its dimer rows, and the lower terrace's first atoms are bonded to their edges. Each dangling bond bears Cl. The site is a surface Si atom that is rebonded to a step. In the equation, * marks a group on the surface.", "molecules": ["germane"], "series": [{"series": "exchange with a surface group, as the face changes (reaction: GeH₄(g) + Cl* → GeH₃* + HCl(g); crystal: Si; cover of the other sites: Cl)", "what_changes": "the face", "here": "(001)-2×1 with rebonded SB steps, at a surface Si atom that is rebonded to a step"}, {"series": "exchange with a surface group, as the reaction changes (crystal: Si; face: (001)-2×1 with rebonded SB steps; cover of the other sites: Cl; at a surface Si atom that is rebonded to a step)", "what_changes": "the reaction", "here": "GeH₄(g) + Cl* → GeH₃* + HCl(g)"}], "method": {"slab": "The slab has 7 atomic layers, and was built at the bulk's r²SCAN+rVV10 lattice constants. Its lowest two layers are held, as is the underside's ending of H. The top's reconstruction and cover were chosen, and weren't tested against others. For this record DFT relaxed all but the 128 held atoms of the slab's 296 (Si₂₀₄H₆₄Cl₂₈), in a periodic cell of 15.37 by 30.75 Å at 90° (4.73 nm²) that is 25 Å high.", "dft": "Plane-wave PAW DFT in our DFT code, with a cutoff of 510 eV (around which the plane waves fade out), the single k-point (0.25, 0.25), Gaussian smearing of 0.02 eV and a dipole correction. Each gas is one molecule in a box, at the same cutoff. Structures were converged on r²SCAN+rVV10's own forces, to 0.03 eV/Å unless a doubt says otherwise, by our optimiser, in which a learned potential only chooses the next point. Each energy is then a single point with a search for lower electronic states, magnetic ones included. The values in HSE06-D3(BJ), rev-vdW-DF2, RPBE and ωB97M-V are such single points on r²SCAN+rVV10's structures, and not those methods' own minima or saddles. RPBE has no dispersion term, so can put a state that dispersion binds, as it does a large adsorbed molecule, far too high.", "search": "Paths were searched with the potential PET-MAD (PET-MAD-S 1.6, learned from r²SCAN without spin), with D3(BJ) added. From 1 choice of reacting atoms it relaxed 101 poses with the bonds half made, tried to climb from 7 of them to saddles, and drove the bonds from 10 other starts, and found 11 paths, repeats included. 2 of the lowest paths were then tried in DFT. The record gives one that runs downhill from the gas if there is one, and otherwise the lowest, preferring those without side reactions. Each saddle has a negative curvature in DFT, and was followed down on both sides. A lower path, or another reaction altogether, may exist. Any barrier between the gas and the path's start wasn't searched for in DFT.", "clusters": "A value “on a cluster” is the slab's in ωB97M-V, plus the named method's less ωB97M-V's on H13ClGeSi4, which is cut from each structure around the reacting atoms, with H on its 9 cut bonds. A gas is its own cluster. Those runs are our DFT code's, all-electron and scalar-relativistic, with the functionals in x2c-TZVPPall with added diffuse functions, and with no counterpoise correction. CCSD(T) is on restricted Hartree–Fock orbitals, with a frozen core and frozen natural orbitals, in x2c-TZVPPall, and MP2 adds the step to x2c-QZVPPall with diffuse functions, without extrapolating. Whatever the cluster leaves out, such as most of a molecule's binding by dispersion, stays the hybrid's. As a test of the cut, the change from r²SCAN+rVV10 to ωB97M-V in the barrier differs by 0.11 eV between cluster and slab, or 6% of that value.", "zero_point_terms": "They are harmonic, from the vibrations of 10 atoms at and around the reacting bonds, with all the others held. Each is for r²SCAN+rVV10's own states, and needn't suit a method whose value is between others.", "warnings": "The optimiser's points go through the program's interface for dynamics, which can warn of a trajectory's energy whenever the search jumps to an unrelated structure. A real change of electronic state at a given structure shows against its single point, and is then listed as a doubt."}, "known_errors": ["This sort of step hasn't been checked against measurements. Where 17 of our saddles' energies from the gas were set against experiments, mostly for small molecules on silicon and metals, r²SCAN+rVV10 was off by 0.38 eV on average (70% of their mean size), and too low in 16. On the same structures the error was 0.30 eV (55%) in rev-vdW-DF2, 0.28 eV (51%) in RPBE.", "In 94 random steps of this kind, a second search with two to four times the tries found a path more than 0.1 eV lower, or one with no barrier, in 6, where barriers averaged 1.0 eV. Six slower ones hadn't ended, and neither search can find a mechanism that wasn't among its routes.", "On our structures, mostly of non-metals, VASP's single points repeated 133 of r²SCAN+rVV10's barriers to 0.008 eV on average (1% of their mean size), and 159 reaction energies to 0.012 eV (1%). A finer k-mesh moved such values by under 0.01 eV on average (under 1%), and by 0.17 eV at most.", "Energies are electronic ones, extrapolated to no smearing, with no zero-point, thermal or entropy terms and no spin–orbit coupling. They hold for this slab and coverage, and the slab's size wasn't varied for this case."], "reacting_bonds": {"site_and_mechanism": "the two bonds swap partners", "bonds_to_form": ["Ge297–Si23", "H298–Cl295"], "bonds_to_break": ["Ge297–H298", "Si23–Cl295"]}, "outcome": "One saddle was found on the path.", "values": [{"quantity": "barrier", "definition": "The energy of the saddle less that of the path's start.", "eV": {"r²SCAN+rVV10": 1.79, "CCSD(T) on a cluster": 1.97, "HSE06-D3(BJ)": 1.74, "rev-vdW-DF2": 1.64, "RPBE": 2.1, "ωB97M-V": 1.93}, "agreement": "The slab's 4 methods with dispersion span 0.29 eV, or 16% of r²SCAN+rVV10's value.", "zero_point_term_to_add_eV": {"r²SCAN+rVV10": -0.08}}, {"quantity": "saddle's energy from the gas", "definition": "The energy of the saddle less that of the reactants apart. It's negative where the saddle lies below the gas's level.", "eV": {"r²SCAN+rVV10": 1.54, "CCSD(T) on a cluster": 1.66, "HSE06-D3(BJ)": 1.42, "rev-vdW-DF2": 1.42, "RPBE": 2.36, "ωB97M-V": 1.61}, "agreement": "The slab's 4 methods with dispersion agree on the sign, and span 0.19 eV, or 12% of r²SCAN+rVV10's value. RPBE, without dispersion, has the same sign as r²SCAN+rVV10.", "zero_point_term_to_add_eV": {"r²SCAN+rVV10": -0.04}}, {"quantity": "reverse barrier", "definition": "The energy of the saddle less that of the path's end.", "eV": {"r²SCAN+rVV10": 1.11, "CCSD(T) on a cluster": 1.34, "HSE06-D3(BJ)": 1.15, "rev-vdW-DF2": 1.0, "RPBE": 1.12, "ωB97M-V": 1.26}, "agreement": "The slab's 4 methods with dispersion span 0.26 eV, or 23% of r²SCAN+rVV10's value.", "zero_point_term_to_add_eV": {"r²SCAN+rVV10": -0.08}}, {"quantity": "largest rise", "definition": "Each method's own largest rise from one state to a later one, between the reactants and the products, among the states that it calculated. In r²SCAN+rVV10 it's from the path's start to the saddle.", "eV": {"r²SCAN+rVV10": 1.79, "CCSD(T) on a cluster": 1.97, "HSE06-D3(BJ)": 1.74, "rev-vdW-DF2": 1.64, "RPBE": 2.36, "ωB97M-V": 1.93}, "agreement": "The slab's 4 methods with dispersion span 0.29 eV, or 16% of r²SCAN+rVV10's value.", "zero_point_term_to_add_eV": {"r²SCAN+rVV10": -0.08}}, {"quantity": "adsorption energy", "definition": "The energy of the path's start less that of the reactants apart. It's negative where the gas binds, before it reacts. Only places near the reacting sites were searched.", "eV": {"r²SCAN+rVV10": -0.24, "CCSD(T) on a cluster": -0.31, "HSE06-D3(BJ)": -0.31, "rev-vdW-DF2": -0.22, "RPBE": 0.26, "ωB97M-V": -0.32}, "agreement": "The slab's 4 methods with dispersion agree on the sign, and span 0.10 eV, or 42% of r²SCAN+rVV10's value. RPBE, without dispersion, has the opposite sign to r²SCAN+rVV10.", "zero_point_term_to_add_eV": {"r²SCAN+rVV10": 0.04}}, {"quantity": "reaction energy", "definition": "The energy of the products apart less that of the reactants apart. It's negative where the step releases energy. The surface after was relaxed from this path's end, and may not be in its lowest form.", "eV": {"r²SCAN+rVV10": 0.48, "CCSD(T) on a cluster": 0.38, "HSE06-D3(BJ)": 0.33, "rev-vdW-DF2": 0.44, "RPBE": 0.55, "ωB97M-V": 0.45}, "agreement": "The slab's 4 methods with dispersion agree on the sign, and span 0.15 eV, or 31% of r²SCAN+rVV10's value. RPBE, without dispersion, has the same sign as r²SCAN+rVV10.", "zero_point_term_to_add_eV": {"r²SCAN+rVV10": -0.02}}, {"quantity": "reaction energy before anything leaves", "definition": "The energy of the path's end less that of the reactants apart.", "eV": {"r²SCAN+rVV10": 0.43, "CCSD(T) on a cluster": 0.32, "HSE06-D3(BJ)": 0.27, "rev-vdW-DF2": 0.43, "RPBE": 1.24, "ωB97M-V": 0.35}, "agreement": "The slab's 4 methods with dispersion agree on the sign, and span 0.16 eV, or 37% of r²SCAN+rVV10's value. RPBE, without dispersion, has the same sign as r²SCAN+rVV10.", "zero_point_term_to_add_eV": {"r²SCAN+rVV10": 0.04}}, {"quantity": "desorption energy of what leaves", "definition": "The energy of the products apart less that of the path's end. It includes the surface's relaxation afterwards, and no barrier to it was searched for.", "eV": {"r²SCAN+rVV10": 0.05, "CCSD(T) on a cluster": 0.06, "HSE06-D3(BJ)": 0.06, "rev-vdW-DF2": 0.01, "RPBE": -0.69, "ωB97M-V": 0.1}, "agreement": "The slab's 4 methods with dispersion agree on the sign, and span 0.09 eV. RPBE, without dispersion, has the opposite sign to r²SCAN+rVV10.", "zero_point_term_to_add_eV": {"r²SCAN+rVV10": -0.06}}], "rate_constants": {"about": "log₁₀ of rates in s⁻¹ over one saddle at one site, by harmonic transition-state theory. Each takes its method's energies, and r²SCAN+rVV10's quantum vibrations of the atoms that the zero-point terms cover, with those under 50 cm⁻¹ raised to that. The spread is that of the methods with dispersion. It isn't the whole error, since tunnelling, other paths, anharmonic motion and the other atoms' entropy are left out. None is given where a barrier is too low for the theory, or from a molecule that the method binds by under 3kT. They haven't been checked against measurements, and aren't rates of growth or etching.", "tables": [{"of": "From the gas over the saddle. It's for a free site and an ideal gas at 1 Torr, and holds while adsorbed molecules mostly desorb again. None is given where they would mostly fill the site.", "rates": [{"celsius": 400, "log10_per_second": {"r²SCAN+rVV10": -8.4, "CCSD(T) on a cluster": -9.3, "HSE06-D3(BJ)": -7.5, "rev-vdW-DF2": -7.5, "RPBE": -14.5, "ωB97M-V": -8.9}, "spread_in_decades": 1.8}, {"celsius": 600, "log10_per_second": {"r²SCAN+rVV10": -5.6, "CCSD(T) on a cluster": -6.3, "HSE06-D3(BJ)": -4.9, "rev-vdW-DF2": -4.9, "RPBE": -10.3, "ωB97M-V": -6.0}, "spread_in_decades": 1.4}, {"celsius": 800, "log10_per_second": {"r²SCAN+rVV10": -3.8, "CCSD(T) on a cluster": -4.4, "HSE06-D3(BJ)": -3.3, "rev-vdW-DF2": -3.3, "RPBE": -7.7, "ωB97M-V": -4.1}, "spread_in_decades": 1.1}, {"celsius": 1000, "log10_per_second": {"r²SCAN+rVV10": -2.6, "CCSD(T) on a cluster": -3.0, "HSE06-D3(BJ)": -2.1, "rev-vdW-DF2": -2.1, "RPBE": -5.8, "ωB97M-V": -2.8}, "spread_in_decades": 0.9}]}, {"of": "From the path's start over the saddle. The molecule can desorb instead, so this doesn't rank gases by how readily they react.", "rates": [{"celsius": 400, "log10_per_second": {"r²SCAN+rVV10": -0.4, "CCSD(T) on a cluster": -1.8, "HSE06-D3(BJ)": -0.1, "rev-vdW-DF2": 0.6, "RPBE": null, "ωB97M-V": -1.5}, "spread_in_decades": 2.4}, {"celsius": 600, "log10_per_second": {"r²SCAN+rVV10": null, "CCSD(T) on a cluster": 1.5, "HSE06-D3(BJ)": 2.8, "rev-vdW-DF2": null, "RPBE": null, "ωB97M-V": 1.7}}, {"celsius": 800, "log10_per_second": {"r²SCAN+rVV10": null, "CCSD(T) on a cluster": null, "HSE06-D3(BJ)": null, "rev-vdW-DF2": null, "RPBE": null, "ωB97M-V": 3.7}}]}]}, "states": {"about": "All of these are r²SCAN+rVV10's, unless a key names another method. An atom's number is its place in the cell, and a bonded neighbour is any atom within about 1.3 times the sum of the covalent radii, which at a saddle can be a mere contact. Energies count from the surface before the step, with any arriving gas far away. An imaginary wavenumber is from DFT's curvature along a direction that the optimiser's model gave, so its size is a lower limit. Stiff vibrations are the harmonic ones above 1300 cm⁻¹, of the atoms around the reacting bonds alone. Bader's charges are left out where their basins were doubtful, and on a slab with covalent bonds between like atoms, where their signs can mislead. Löwdin's are on another scale, and are too positive by the electrons that their orbitals miss, as their mean shows. A slab's gap and edges are those of the whole thin slab at its k-points, surface states and underside included, so they aren't the material's own. Those points omit Γ, so they can overstate even the slab's gap, and serve only to compare states. Where a molecule has no bound empty level, its LUMO is a state of its box. The dipole is the whole cell's, and is positive where its positive end is on top.", "in_order": [{"state": "the surface before the step", "is": "a minimum", "lengths_Å": {"Si23–Cl295": 2.06}, "bonded_neighbours_Å": {"Si23": "Cl295 2.06, Si55 2.39, Si54 2.40, Si27 2.51", "Cl295": "Si23 2.06"}, "loewdin_charges_e": {"Si23": 0.4, "Cl295": -0.2, "mean of all atoms": 0.04}, "gap_eV": {"r²SCAN+rVV10": 1.31, "HSE06-D3(BJ)": 1.76}, "band_edges_from_the_vacuum_eV": {"r²SCAN+rVV10": {"highest_filled": -6.2, "lowest_empty": -4.89}, "HSE06-D3(BJ)": {"highest_filled": -6.53, "lowest_empty": -4.76}}, "dipole_e_Å": -2.15}, {"state": "the arriving gas", "is": "a molecule of GeH₄", "lengths_Å": {"Ge297–H298": 1.52}, "stiff_vibrations_per_cm": [2165, 2175, 2176, 2176], "bonded_neighbours_Å": {"Ge297": "H298 1.52, H301 1.52, H300 1.52, H299 1.52", "H298": "Ge297 1.52"}, "loewdin_charges_e": {"Ge297": 0.39, "H298": -0.04, "mean of all atoms": 0.04}, "homo_lumo_gap_eV": {"r²SCAN+rVV10": 8.5, "HSE06-D3(BJ)": 8.66}}, {"state": "the path's start", "is": "a minimum", "energy_eV": -0.24, "lengths_Å": {"Ge297–Si23": 4.59, "H298–Cl295": 3.36, "Ge297–H298": 1.53, "Si23–Cl295": 2.07}, "stiff_vibrations_per_cm": [2105, 2165, 2175, 2176], "bonded_neighbours_Å": {"Si23": "Cl295 2.07, Si55 2.38, Si54 2.39, Si27 2.52", "Cl295": "Si23 2.07", "Ge297": "H300 1.52, H299 1.52, H301 1.52, H298 1.53", "H298": "Ge297 1.53"}, "loewdin_charges_e": {"Si23": 0.4, "Cl295": -0.2, "Ge297": 0.37, "H298": -0.09, "mean of all atoms": 0.04}, "gap_eV": {"r²SCAN+rVV10": 1.31, "HSE06-D3(BJ)": 1.76}, "dipole_e_Å": -2.12}, {"state": "the saddle", "is": "a saddle", "energy_eV": 1.54, "lengths_Å": {"Ge297–Si23": 2.66, "H298–Cl295": 1.85, "Ge297–H298": 1.78, "Si23–Cl295": 2.89}, "angles_deg": {"H298–Ge297–Si23": 40, "Cl295–Si23–Ge297": 79, "Ge297–H298–Cl295": 153, "Si23–Cl295–H298": 35}, "imaginary_wavenumber_per_cm": 508, "stiff_vibrations_per_cm": [1387, 2147, 2179, 2187], "bonded_neighbours_Å": {"Si23": "H298 1.72, Si55 2.37, Si54 2.38, Si27 2.49, Ge297 2.66", "Cl295": "none", "Ge297": "H300 1.52, H299 1.52, H301 1.52, H298 1.78, Si23 2.66", "H298": "Si23 1.72, Ge297 1.78"}, "loewdin_charges_e": {"Si23": 0.26, "Cl295": -0.47, "Ge297": 0.46, "H298": 0.09, "mean of all atoms": 0.04}, "gap_eV": {"r²SCAN+rVV10": 1.29, "HSE06-D3(BJ)": 1.74}, "dipole_e_Å": -1.86}, {"state": "the path's end", "is": "a minimum", "energy_eV": 0.43, "lengths_Å": {"Ge297–Si23": 2.39, "H298–Cl295": 1.3, "Ge297–H298": 3.51, "Si23–Cl295": 3.67}, "stiff_vibrations_per_cm": [2107, 2136, 2175, 2583], "bonded_neighbours_Å": {"Si23": "Ge297 2.39, Si55 2.40, Si54 2.41, Si27 2.48", "Cl295": "H298 1.30", "Ge297": "H301 1.52, H300 1.53, H299 1.53, Si23 2.39", "H298": "Cl295 1.30"}, "loewdin_charges_e": {"Si23": 0.07, "Cl295": -0.17, "Ge297": 0.27, "H298": 0.23, "mean of all atoms": 0.04}, "gap_eV": {"r²SCAN+rVV10": 1.31, "HSE06-D3(BJ)": 1.77}, "dipole_e_Å": -2.01}, {"state": "the surface after the step", "is": "a minimum", "lengths_Å": {"Ge297–Si23": 2.39}, "stiff_vibrations_per_cm": [2136, 2156, 2167], "bonded_neighbours_Å": {"Si23": "Ge297 2.39, Si55 2.39, Si54 2.41, Si27 2.50", "Ge297": "H301 1.52, H300 1.52, H299 1.52, Si23 2.39"}, "loewdin_charges_e": {"Si23": 0.07, "Ge297": 0.27, "mean of all atoms": 0.04}, "gap_eV": {"r²SCAN+rVV10": 1.31, "HSE06-D3(BJ)": 1.76}, "band_edges_from_the_vacuum_eV": {"r²SCAN+rVV10": {"highest_filled": -6.16, "lowest_empty": -4.85}, "HSE06-D3(BJ)": {"highest_filled": -6.48, "lowest_empty": -4.72}}, "dipole_e_Å": -2.04}, {"state": "the leaving gas", "is": "a molecule of HCl", "lengths_Å": {"H298–Cl295": 1.28}, "stiff_vibrations_per_cm": [2972], "bonded_neighbours_Å": {"Cl295": "H298 1.28", "H298": "Cl295 1.28"}, "loewdin_charges_e": {"Cl295": -0.19, "H298": 0.28, "mean of all atoms": 0.05}, "homo_lumo_gap_eV": {"r²SCAN+rVV10": 7.77, "HSE06-D3(BJ)": 8.29}}]}, "structures": {"about": "Positions in Å of the reacting groups and the atoms that hold them, with the vacuum along +z. The slab is periodic in its plane, so two bonded atoms may be printed a cell apart. The minima and saddles are r²SCAN+rVV10's.", "the path's start": "Si23 7.71 10.60 13.73; Si27 7.74 13.12 13.62; Si54 5.76 9.87 12.54; Si55 9.61 9.84 12.51; Cl295 7.74 9.77 15.62; Ge297 6.24 12.17 17.78; H298 5.90 12.50 16.33; H299 7.75 12.12 17.94; H300 5.65 13.24 18.68; H301 5.64 10.81 18.13", "the saddle": "Si23 7.71 10.72 13.61; Si27 7.74 13.21 13.53; Si54 5.76 9.88 12.53; Si55 9.62 9.85 12.50; Cl295 7.66 7.94 14.41; Ge297 7.65 10.96 16.26; H298 7.69 9.70 14.99; H299 8.94 11.75 16.36; H300 6.41 11.83 16.25; H301 7.56 9.80 17.25", "the path's end": "Si23 7.73 10.68 13.81; Si27 7.74 13.15 13.54; Si54 5.79 9.89 12.63; Si55 9.59 9.86 12.54; Cl295 5.98 7.85 15.36; Ge297 7.97 10.47 16.18; H298 5.00 8.68 15.58; H299 8.94 11.59 16.55; H300 6.61 10.78 16.81; H301 8.49 9.13 16.66"}, "run_times": ["relaxations with the learned potential PET-MAD and D3(BJ) (296 atoms): 41 s on 8 vCPUs (Intel Xeon).", "search for the step's paths with the learned potential PET-MAD and D3(BJ) (301 atoms): 7,420 s on 16 vCPUs (AMD EPYC).", "r²SCAN+rVV10 relaxation in our DFT code, with the learned potential PET-MAD choosing the steps, 4 runs (296 to 301 atoms): 109 to 351 s each on 16 vCPUs (AMD EPYC).", "a run of our DFT code that needed more memory, 9 runs (296 to 301 atoms): 153 to 330 s each on 16 vCPUs (AMD EPYC).", "r²SCAN+rVV10 single point in our DFT code, with a search for lower electronic states, 7 runs (296 to 301 atoms): 164 to 442 s each on 32 vCPUs (AMD EPYC, Intel Xeon).", "r²SCAN+rVV10 relaxation of a molecule in our DFT code, with the learned potential PET-MAD choosing the steps, 2 runs (2 to 5 atoms): 18 to 34 s each on 8 vCPUs (AMD EPYC).", "r²SCAN+rVV10 single point of a molecule in our DFT code, with a search for lower electronic states, 2 runs (2 to 5 atoms): 19 to 22 s each on 8 vCPUs (AMD EPYC, Intel Xeon).", "r²SCAN+rVV10 search for saddles and their ends in our DFT code, with the learned potential PET-MAD choosing the steps (301 atoms): 3,521 s on 16 vCPUs (AMD EPYC).", "rev-vdW-DF2 single point of a molecule in our DFT code, with a search for lower electronic states, 2 runs (2 to 5 atoms): 11 to 25 s each on 8 vCPUs (AMD EPYC, Intel Xeon).", "RPBE single point of a molecule in our DFT code, with a search for lower electronic states, 2 runs (2 to 5 atoms): 6 to 16 s each on 8 vCPUs (AMD EPYC, Intel Xeon).", "HSE06-D3(BJ) single point of a molecule in our DFT code, with a search for lower electronic states, 2 runs (2 to 5 atoms): 16 to 25 s each on 8 vCPUs (AMD EPYC, Intel Xeon).", "ωB97M-V single point of a molecule in our DFT code, with a search for lower electronic states, 2 runs (2 to 5 atoms): 36 to 74 s each on 8 vCPUs (AMD EPYC, Intel Xeon).", "rev-vdW-DF2 single point in our DFT code, with a search for lower electronic states (296 atoms): 181 s on 32 vCPUs (AMD EPYC).", "RPBE single point in our DFT code, with a search for lower electronic states (296 atoms): 215 s on 16 vCPUs (AMD EPYC).", "HSE06-D3(BJ) single point in our DFT code, with a search for lower electronic states (296 atoms): 49 s on one H200.", "ωB97M-V single point in our DFT code, with a search for lower electronic states (296 atoms): 232 s on one H200.", "rev-vdW-DF2 single points on 4 structures in our DFT code, with a search for lower electronic states (301 atoms): 554 s on 32 vCPUs (AMD EPYC).", "RPBE single points on 4 structures in our DFT code, with a search for lower electronic states (301 atoms): 1,603 s on 16 vCPUs (AMD EPYC).", "HSE06-D3(BJ) single points on 4 structures in our DFT code, with a search for lower electronic states (301 atoms): 185 s on one H200.", "ωB97M-V single points on 4 structures in our DFT code, with a search for lower electronic states (301 atoms): 910 s on one H200.", "r²SCAN+rVV10 force constants by finite differences in our DFT code, 5 runs (296 to 301 atoms): 1,188 to 3,376 s each on 16 vCPUs (AMD EPYC).", "r²SCAN+rVV10 force constants by finite differences in our DFT code, 2 runs (2 to 5 atoms): 53 to 55 s each on 8 vCPUs (AMD EPYC, Intel Xeon).", "single points of a molecule or a capped cluster in HSE06-D3(BJ), ωB97M-V, r²SCAN+rVV10, in a triple-zeta basis, in our DFT code, 7 runs (2 to 19 atoms): 4 to 21 s each on 8 vCPUs (AMD EPYC, Intel Xeon).", "CCSD(T) of a molecule or a capped cluster in a triple-zeta basis, with MP2 in a quadruple-zeta one, in our DFT code, 3 runs (2 to 14 atoms): 5 to 48 s each on 8 vCPUs (AMD EPYC).", "CCSD(T) of a molecule or a capped cluster in a triple-zeta basis, with MP2 in a quadruple-zeta one, in our DFT code, 4 runs (17 to 19 atoms): 52 to 83 s each on 16 vCPUs (AMD EPYC)."]}